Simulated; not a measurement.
{"formula": "(H3O)UO2(HSeO3)(SeO4)", "space_group": "P2_1/c", "property": "band gap", "method": {"name": "HSE06, without phonons or spin–orbit coupling, but for the values that name the coupling", "program": "dft", "known_error": ""}, "notes": ["The change that spin–orbit coupling makes to the gap is from HSE06 made self-consistent with it.", "HSE06's band edges weren't searched for again with the coupling, so its gap with that may really be narrower.", "Coordinates of k are in the reciprocal axes of the conventional cell."], "caution": "The crystal's structure or ground state is in some doubt; see the notes after the results.", "structure": {"cell": {"a": 7.92, "b": 10.517, "c": 11.818, "beta": 121.04}, "sites": [["U", "4e", 0.1811, 0.201, 0.3008], ["H", "4e", 0.2682, 0.6075, 0.6582], ["H", "4e", 0.3332, -0.0158, 0.0781], ["H", "4e", 0.3335, 0.6682, 0.5614], ["H", "4e", 0.5144, 0.6752, 0.3727], ["Se", "4e", 0.2657, 0.5383, 0.2323], ["Se", "4e", 0.2907, 0.6299, 0.9167], ["O", "4e", 0.0745, 0.6852, 0.8801], ["O", "4e", 0.0972, 0.5704, 0.2731], ["O", "4e", 0.229, 0.1156, 0.1912], ["O", "4e", 0.1364, 0.2203, 0.9153], ["O", "4e", 0.2945, 0.0224, 0.45], ["O", "4e", 0.2582, 0.5954, 0.5703], ["O", "4e", 0.3152, 0.1157, 0.7644], ["O", "4e", 0.3449, 0.6612, 0.8036], ["O", "4e", 0.4856, 0.5874, 0.3841], ["O", "4e", 0.4486, 0.7068, 0.0543]], "relaxed_in": "r²SCAN+rVV10", "starting_structure": "a calculated one from the Materials Project"}, "values": {"band_gap_eV": 4.47, "gap_type": "direct", "valence_top_at": "zone-boundary point k = (0.5, 0, 0)", "conduction_bottom_at": "zone-boundary point k = (0.5, 0, 0)", "least_direct_gap_eV": 4.47, "band_gap_with_spin_orbit_eV": 4.2, "least_direct_gap_with_spin_orbit_eV": 4.2}, "ground_state": {"method": "r²SCAN+rVV10", "program": "dft", "energy_above_hull_meV_per_atom": 7, "band_gap_eV": 2.79, "band_gap_with_spin_orbit_eV": 2.43, "magnetic_order": "none"}, "notes_on_the_results": {"notes": ["A uranyl group also absorbs light from about 2.5 eV (Skrodzki et al., 2018, Sci. Rep. 8, 11629), by an excitation within the group, which a band gap leaves out.", "The remaining notes are on the crystal's structure and ground state.", "The crystal's relaxation moved far from the starting structure.", "The ground state's band edges weren't searched for again with spin–orbit coupling, so its gap with that may be too wide."]}, "run_times": {"this_property": ["HSE06 single point with band energies, 2 runs (68 atoms): 3.6 min (6 k-points, bands at 1 k-point) and 9.6 min (12 k-points, bands at 7 k-points) on 32 vCPUs (Intel Xeon).", "HSE06+SOC single point with band energies (68 atoms, 6 k-points, bands at 1 k-point): 37 min on 32 vCPUs (Intel Xeon).", "Together these used 27 vCPU-hours."]}}